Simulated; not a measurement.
{"formula": "FeH2Cl2", "space_group": "Cccm", "property": "altermagnetism and spin splitting", "method": {"name": "r²SCAN+U+rVV10 (U = 2.5 eV on Fe)", "program": "dft", "known_error": "Its classing of a given order agreed with a second analysis for all 137 antiferromagnets in our tests, so it is as sure as the calculated order and structure."}, "notes": ["In the calculated order, spins are opposed in all of the Fe–Fe pairs at 3.84 Å and in none at 5.35 Å. The real crystal's pattern can be another.", "The remaining notes are on the crystal's structure and ground state.", "In our tests on five chlorides and bromides, the gap in r²SCAN with a U was up to 1.5 eV too narrow.", "r²SCAN+U+rVV10 can choose the wrong magnetic order, or give one to a crystal that really has none."], "structure": {"cell": {"a": 5.355, "b": 5.513, "c": 12.793}, "sites": [["Fe", "4a", 0, 0, 0.25], ["H", "8l", 0.199, 0.296, 0], ["Cl", "8k", 0.25, 0.25, 0.3518]], "relaxed_in": "r²SCAN+U+rVV10 (U = 2.5 eV on Fe)", "starting_structure": "a calculated one from the Alexandria database"}, "values": {"is_altermagnet": false, "largest_spin_moment_within_a_sphere_μB": 3.5}, "ground_state": {"method": "r²SCAN+U+rVV10", "program": "dft", "energy_above_hull_meV_per_atom": 59, "magnetic_order": "antiferromagnetic"}, "notes_on_the_results": {"notes": ["It isn't an altermagnet, since a translation takes one spin's atoms to the other's, which makes the two spins' bands the same at every k-point. None of the orders that were searched is one.", "The remaining notes are on the crystal's structure and ground state.", "The crystal's relaxation began in space group C2/c with 10 atoms in the primitive cell, and ended within 0.03 Å of the higher symmetry of space group Cccm."]}}